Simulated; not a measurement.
{"formula": "CaAu6Al4", "space_group": "P-6m2", "property": "electric field gradients and quadrupole couplings", "method": {"name": "r²SCAN", "program": "dft", "known_error": "In our tests on 74 crystals, 83 quadrupole couplings of various elements lay typically 10% from the measured ones, and within 25% four times in five, though small ones can be far off."}, "notes": ["Spin–orbit coupling is left out, which can move the gradients at and beside Au. In our tests it moved some heavy elements' by next to nothing, and Bi's in Bi₂Se₃ by over half."], "caution": "Some of these results are doubtful; see the notes after them.", "values": {"sites": null}, "structure": {"cell": {"a": 7.389, "c": 4.222}, "sites": [["Ca", "1a", 0, 0, 0], ["Au", "3j", 0.5338, 0.4662, 0], ["Au", "3k", 0.1945, 0.8055, 0.5], ["Al", "1c", "1/3", "2/3", 0], ["Al", "3k", 0.8004, 0.1996, 0.5]], "relaxed_in": "r²SCAN", "starting_structure": "a calculated one from the Alexandria database"}, "ground_state": {"method": "r²SCAN", "program": "dft", "energy_above_hull_meV_per_atom": 47, "magnetic_order": "none"}, "notes_on_the_results": {"notes": ["The gradients are for atoms at rest. Vzz is the tensor's principal value of largest size, in 10²¹ V/m², and η its asymmetry. C_Q is the size of eQVzz/h, for ¹⁹⁷Au, which has spin 3/2 and Q = +547 mb (Stone, IAEA, INDC(NDS)-0833, 2021). A site's number counts its element's sites in the structure's order. None is given as a value, since a gradient at Au didn't settle.", "The gradient at Au1 didn't settle, since its Vzz of about −1.02 changes by 0.29 on a coarser mesh of k-points.", "At Au2, Vzz = −11.3 at right angles to c and η = 0.33, so ¹⁹⁷Au has C_Q = 150 MHz and its NQR line at 76.3 MHz.", "By Löwdin's projections, Au2's d orbitals hold 9.63 electrons, and dxy + dx²−y² − (dxz + dyz)/2 − dz² is +0.01, with z along the axis of Vzz. These counts move charge from anions to cations, so they compare only between sites with like neighbours, and to about 0.03 electron. A positive imbalance makes Vzz more positive, but uneven p orbitals, which aren't counted, often outweigh it.", "Vzz at other sites: Ca −1.56, Al1 +0.14, Al2 −1.29.", "At another element's site that isn't called unsure, a coarser mesh of k-points may change the gradient by up to a quarter, or by 0.04 × 10²¹ V/m² where it is small."]}, "run_times": {"this_property": ["r²SCAN single point with electric field gradients (11 atoms, 1,215 k-points, 800 eV cutoff): 29 s on 16 vCPUs (AMD EPYC).", "r²SCAN single point with electric field gradients (11 atoms, 588 k-points, 800 eV cutoff): 73 s on 4 vCPUs (AMD EPYC).", "r²SCAN single point (11 atoms, 588 k-points): 34 s on 4 vCPUs (AMD EPYC).", "Together these used 15 vCPU-minutes."]}}